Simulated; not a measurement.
{"formula": "C10H18N2O7Zn", "space_group": "P-1", "property": "effective masses", "method": {"name": "r²SCAN+rVV10 without spin–orbit coupling or phonons, as the bare bands' conductivity masses, averaged over each edge's carriers at 300 K", "program": "The DFT code and BoltzTraP2 26.3.1"}, "notes": ["A carrier's mass is the harmonic mean over directions.", "The distance to the next band is the least at one k-point, among the states within 0.1 eV of the edge.", "A density-of-states mass gives the effective density of states at 300 K, and can lie under the conductivity mass where a band isn't parabolic.", "Values are capped at 50 mₑ. A heavier mass is only rough, and the interpolation's noise can make it far too light.", "Coordinates of k are in the reciprocal axes of the conventional cell.", "The remaining notes are on the crystal's structure and ground state.", "The gap in r²SCAN+rVV10 is typically 20 to 30% too narrow, by our tests."], "caution": "Some of these results are doubtful; see the notes after them.", "structure": {"cell": {"a": 5.405, "b": 10.226, "c": 12.059, "alpha": 82.73, "beta": 87.42, "gamma": 89.81}, "sites": [["N", "2i", 0.0771, 0.0348, 0.1452], ["N", "2i", 0.2491, 0.9859, 0.606], ["H", "2i", 0.0558, 0.1479, -0.0115], ["H", "2i", 0.0125, 0.3641, 0.469], ["H", "2i", 0.0302, 0.3452, 0.3411], ["H", "2i", 0.0525, 0.6821, 0.347], ["H", "2i", 0.0454, 0.5714, 0.0454], ["H", "2i", 0.104, 0.0959, 0.4012], ["H", "2i", 0.0971, 0.9219, 0.4068], ["H", "2i", 0.1654, 0.9503, 0.1759], ["H", "2i", 0.1841, 0.1088, 0.1674], ["H", "2i", 0.164, 0.5451, 0.3939], ["H", "2i", 0.1889, 0.4771, 0.7436], ["H", "2i", 0.2808, 0.0229, 0.9926], ["H", "2i", 0.2303, 0.3488, 0.0945], ["H", "2i", 0.2506, 0.7669, 0.1001], ["H", "2i", 0.3427, 0.0709, 0.5746], ["H", "2i", 0.3397, 0.9079, 0.5764], ["H", "2i", 0.378, 0.2826, 0.4564], ["H", "2i", 0.3953, 0.721, 0.4653], ["Zn", "2i", 0.2563, 0.9642, 0.7725], ["C", "2i", 0.0023, 0.0066, 0.4364], ["C", "2i", 0.0925, 0.0454, 0.0216], ["C", "2i", 0.2137, 0.5597, 0.0909], ["C", "2i", 0.3155, 0.4359, 0.1186], ["C", "2i", 0.3434, 0.2217, 0.7846], ["C", "2i", 0.3269, 0.6699, 0.122], ["C", "2i", 0.3507, 0.7098, 0.7979], ["C", "2i", 0.3565, 0.4667, 0.7898], ["C", "2i", 0.4592, 0.3424, 0.8172], ["C", "2i", 0.4676, 0.5778, 0.8224], ["O", "2i", 0.1245, 0.3743, 0.4013], ["O", "2i", 0.1368, 0.2259, 0.7421], ["O", "2i", 0.1439, 0.7217, 0.7554], ["O", "2i", 0.154, 0.6383, 0.4063], ["O", "2i", 0.464, 0.1136, 0.8062], ["O", "2i", 0.4675, 0.8101, 0.8244], ["O", "2i", 0.4998, 0.2242, 0.4951]], "relaxed_in": "r²SCAN+rVV10", "starting_structure": "a measured one from the Crystallography Open Database"}, "values": {"electron_mass_mₑ": 5.8, "electron_masses_by_direction_mₑ": {"at 7° from a": 3.0, "at 7° from b": 5.7, "normal to the ab plane": "over 50"}, "electron_mass_within_layers_mₑ": 11, "electron_density_of_states_mass_mₑ": 5.3, "effective_density_of_conduction_states_at_300_K_per_cm3": 3.1e+20, "conduction_bottom_at": "zone-boundary point k = (0.5, −0.5, 0)", "distance_to_the_next_conduction_band_eV": 0.02, "hole_mass_mₑ": 13, "hole_masses_by_direction_mₑ": {"at 11° from the normal to the ac plane": 7.4, "at 20° from a": 14, "at 20° from c": 39}, "hole_mass_within_layers_mₑ": 12, "hole_density_of_states_mass_mₑ": 8.9, "effective_density_of_valence_states_at_300_K_per_cm3": 6.6e+20, "valence_top_at": "zone-boundary point k = (0.5, −0.5, 0)", "distance_to_the_next_valence_band_eV": 0.0}, "ground_state": {"method": "r²SCAN+rVV10", "program": "dft", "energy_above_hull_meV_per_atom": 93, "magnetic_order": "none"}, "notes_on_the_results": {"notes": ["Electrons, whose edge lies at the zone-boundary point k = (0.5, −0.5, 0): 2.95 mₑ at 7° from a, 5.70 at 7° from b and 950 normal to the ab plane, with a harmonic mean of 5.82. Within the layers the mass runs from 5.62 mₑ along b to 570 at 3° from the normal to the ab plane, with a harmonic mean of 11.1, or 10.1 with the heavier counted as 50. Their density-of-states mass, with all bands and valleys, is 5.33 mₑ. At the edge's own wavevector, the next band lies 0.05 eV higher. Among the states within 0.1 eV of the edge, that vertical distance falls to about 0.02 eV.", "The remaining notes are on the crystal's structure and ground state.", "Its volume ends 6% smaller than in the measured structure from which it began. The calculation leaves out thermal and zero-point expansion."], "on_the_method": {"known_error": "We have no test on bands as narrow as its electrons' and holes', whose masses depend strongly on the functional, and whose real carriers often hop as small polarons."}}, "run_times": {"this_property": ["r²SCAN+rVV10 single point with band energies, 5 runs (76 atoms, 16 k-points): from 17 s (bands at 27 k-points) to 73 s (bands at 320 k-points) on 16 vCPUs (AMD EPYC), summing to 3.5 min.", "BoltzTraP2, band interpolation and Boltzmann transport (76 atoms, 12 bands, 323 irreducible k-points): 8 s on 4 vCPUs (AMD EPYC).", "Together these used 56 vCPU-minutes."]}}